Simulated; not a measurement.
{"formula": "Sr2Au2Zn", "space_group": "Immm", "property": "relaxed structure and formation energy", "method": {"name": "r²SCAN", "program": "dft", "known_error": "On alloys and other crystals with few anions or none in our tests, it missed measured formation enthalpies by 0.05 eV per atom and volumes by 1.5% on average. Its competing phases and elements may have used any of our builds. Put on one zero, their energies agreed within 0.13 meV per atom in nine of ten, but about one magnetic run in fifty ended in another state."}, "notes": ["A learned potential took the relaxation's first steps, and DFT finished it. No distortion of lower symmetry was looked for, except any that an order of spins or orbitals brings, so the crystal may be unstable against one.", "The values with spin–orbit coupling rest on a further run, with no atom moved. All the others leave it out.", "The hull is built from a list of measured and predicted phases of these elements, in the same method. Most of those were relaxed by a learned potential and then loosely by DFT, which in a few left the potential's cell as it was.", "In our tests the cohesive energies of 22 transition metals missed by 0.4 eV per atom on average, and a compound carries its elements' errors in proportion.", "The states at the Fermi level are averaged over about 0.1 eV.", "The formation energy is relative to fcc Sr (ferromagnetic in r²SCAN, unlike the real metal; the moments lower that metal by about 8 meV per Sr atom), fcc Au and hcp Zn."], "values": {"formation_energy_eV_per_atom": -0.644, "energy_above_hull_meV_per_atom": 55, "cohesive_energy_eV_per_atom": 3.03, "band_gap_eV": 0.0, "states_at_fermi_level_per_eV_per_atom": 0.35, "unenhanced_sommerfeld_coefficient_mJ_per_K2_per_mol_of_atoms": 0.84, "density_g_per_cm3": 8.04, "volume_Å3_per_atom": 26.22, "magnetic_order": "none", "formation_energy_with_spin_orbit_eV_per_atom": -0.647, "band_gap_with_spin_orbit_eV": 0.0, "states_at_fermi_level_with_spin_orbit_per_eV_per_atom": 0.36, "dimensions_of_bonding": 3, "is_polar": false, "nearest_neighbours_Å": {"Au–Zn": 2.7, "Sr–Au": 3.25}, "neighbours": {"Sr": "6 Au (2 at 3.25 and 4 at 3.27 Å), 4 Zn (2 at 3.53 and 2 at 3.78 Å) and 5 Sr (1 at 3.67 and 4 at 4.05 Å)", "Au": "2 Zn at 2.70 Å (105° apart), 6 Sr (2 at 3.25 and 4 at 3.27 Å) and 2 Au at 3.29 and 3.31 Å", "Zn": "4 Au at 2.70 Å and 8 Sr (4 at 3.53 and 4 at 3.78 Å)"}, "lowest_mixture_of_other_formulas": [{"formula": "SrAuZn", "space_group": "P-6m2", "share_of_atoms": 0.6, "formation_energy_eV_per_atom": -0.617, "structure_is_from": "Alexandria"}, {"formula": "SrAu", "space_group": "P2_1/m", "share_of_atoms": 0.4, "formation_energy_eV_per_atom": -0.822, "structure_is_from": "the Materials Project"}], "energy_above_that_mixture_meV_per_atom": 55}, "structure": {"cell": {"a": 4.276, "b": 6.604, "c": 9.284}, "sites": [["Sr", "4i", 0, 0, 0.3023], ["Au", "4g", 0, 0.2492, 0], ["Zn", "2b", 0, 0.5, 0.5]], "relaxed_in": "r²SCAN", "before_relaxation": {"source": "a calculated one from the Alexandria database", "space_group": "Immm", "cell": {"a": 4.327, "b": 6.641, "c": 9.353}, "sites": [["Sr", "4i", 0, 0, 0.2989], ["Au", "4g", 0, 0.2581, 0], ["Zn", "2b", 0, 0.5, 0.5]]}}, "notes_on_the_results": {"notes": ["Another structure of this formula, one from Alexandria in space group C2/m, lies 40 meV per atom below the crystal. That structure has a formation energy of −0.684 eV per atom and 26.2 Å³ per atom, and is listed with 10 atoms in its primitive cell. On its own mesh of k-points, that structure's gap is zero in r²SCAN.", "No lower state came from starting with parallel spins."]}, "run_times": {"relaxation_and_ground_state": ["The learned potential PET-MAD, first guess at the structure, which DFT may not use (5 atoms): 9 s on 4 vCPUs (AMD EPYC).", "r²SCAN single point, 5 runs (5 atoms): from 11 s (256 k-points, light settings) to 26 s (720 k-points) on 4 vCPUs (Intel Xeon), summing to 85 s.", "r²SCAN relaxation (5 atoms, 288 k-points, 6 steps): 37 s on 4 vCPUs (Intel Xeon).", "r²SCAN relaxation (5 atoms, 720 k-points, 5 steps): 14 s on 16 vCPUs (Intel Xeon).", "r²SCAN single point with band energies (5 atoms, 360 k-points, bands at 286 k-points): 45 s on 4 vCPUs (Intel Xeon).", "r²SCAN single point with density of states (5 atoms, 256 k-points, 2,048-point k-mesh for the density of states): 22 s on 4 vCPUs (Intel Xeon).", "r²SCAN+SOC single point with density of states (5 atoms, 256 k-points, 2,048-point k-mesh for the density of states): 16 s on 16 vCPUs (AMD EPYC).", "Together these used 21 vCPU-minutes."]}}